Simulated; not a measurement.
{"material": "C2/c Ta₆S(001) on I4/mcm CuAl₂(211)", "family": "joints between two conductors", "design": {"substrate": "CuAl2", "film": "Ta6S", "fit": 1}, "method": "One abrupt interface between two stoichiometric slabs in vacuum, at 0 K, with the film strained to the substrate. Indices are on the axes of each space group's standard setting. Each crystal was relaxed beforehand in r²SCAN+rVV10 in VASP. The learned potential PET-MAD ranked its faces and endings, and with D3 chose the arrangement, and but for magnetic metals and some other magnets set the film's thinning and inner displacements and each slab's far face, which DFT holds as they are. r²SCAN+rVV10 in our DFT code (PAW, 480 eV, dipole correction) relaxed up to 6 Å on each side of the interface, and the same atoms of each slab alone, for up to three pairs of endings. The values are those of the pair with the highest work of separation less the cost of its two cuts, which is the potential's less what the bare slabs gain in DFT.", "check_against_measurements": {"summary": "The works were compared with published values for 30 pairs. The 6 pairs of solid elements, whose values rest on estimated surface energies, were 0.27 J/m² off (root mean square), but the 24 of a metal on a carbide, nitride or boride, mostly measured as liquid drops and then raised by 28% (the median by which the solid metals' calculated surface energies exceed their liquids' measured surface tensions), were 1.3 J/m² too high on average, and their differences hardly beat predicting none (1.15 against 1.26 J/m²). The work functions of 41 faces, nearly all of elements, were 0.31 eV off, and 0.11 eV too low on average. Works between other compounds, and the distance, are unchecked. About a fifth of the library was added after this comparison: most of its magnets, ordered alloys and semimetals, every crystal of over 24 atoms, and those with Pr, Nd or a noble gas.", "properties": {"work of separation": {"bar": "missed, with an error in a change of 1.18 J/m², against a bar of 0.45 and 1.44 for predicting no change", "least_change_taken_as_resolved": "1.45 J/m²"}, "contact potential": {"bar": "missed, with an error in a change of 0.41 eV, against a bar of 0.30 and 0.82 for predicting no change", "least_change_taken_as_resolved": "0.45 eV"}}}, "warnings": ["Only those faces of Ta₆S that have small cells were tried, so it may have one of lower energy.", "Nothing tests how far the two crystals would react in time, or whether this interface could be grown. Other faces, endings or oxygen contents can give very different values."], "caution": "Some of these results are doubtful; see the notes after them.", "substrate": {"formula": "CuAl2", "space_group": "I4/mcm", "lattice_lengths_A": [5.99, 5.99, 4.791], "face": "(211)", "cells_in_the_ending": 1, "outer_planes_before_relaxing": "CuAl, Al₂ at 0.6 Å, CuAl at 1.1 Å, CuAl at 2.4 Å", "on_the_relaxed_bare_face": "each element's outermost atom lies at a depth of 0.0 Å for Cu and 0.4 Å for Al", "bare_work_function_eV": 4.23}, "film": {"formula": "Ta6S", "space_group": "C2/c", "lattice_lengths_A": [14.161, 5.256, 14.791], "face": "(001)", "cells_in_the_ending": 1, "outer_planes_before_relaxing": "Ta, Ta₂ at 1.0 Å, Ta₂ at 1.9 Å, Ta₂ at 2.8 Å (the cut goes through a plane of Ta₂, and leaves it partly filled, with Ta)", "on_the_relaxed_bare_face": "each element's outermost atom lies at a depth of 0.0 Å for Ta and 4.5 Å for S", "note": "The lattice lengths are the unstrained crystal's, and the bare levels the strained film's.", "bare_work_function_eV": 3.68}, "fit": "3 cells of Ta₆S(001) on 3 of CuAl₂(211), with [110] along [01-1], in 110.3 Å² and 174 atoms; the film is strained by +2.0% and −3.2% in the plane and +0.9% along its normal", "values": {"work_of_separation_J_per_m2": 4.3, "shortest_distance_across_A": 2.49, "contact_potential_eV": -0.55}, "standard_errors": {}, "definitions": {"work_of_separation_J_per_m2": "The energy to part the interface into two relaxed slabs, with the film still strained.", "shortest_distance_across_A": "The shortest distance between an atom of the substrate and one of the film.", "contact_potential_eV": "The film's work function less the substrate's, on the bare faces that join."}, "search": ["the learned potential PET-MAD, with D3's dispersion, relaxed 32 placings of 2 pairs of endings, and has a work of separation of 4.54 J/m² for this one", "CuAl₂ ends, before relaxing and in one cell of its face, in CuAl, Al₂ at 0.6 Å, CuAl at 1.1 Å, CuAl at 2.4 Å", "Ta₆S ends, before relaxing and in one cell of its face, in Ta, Ta₂ at 1.0 Å, Ta₂ at 1.9 Å, Ta₂ at 2.8 Å (the cut goes through a plane of Ta₂, and leaves it partly filled, with Ta)"], "other_endings": [], "bonding": "shortest distance across 2.49 Å (Ta–Cu, the film's atom first); contacts within 1.17 times their covalent radii and 0.7 Å of both atoms' shortest: Ta–Cu 18.1 per nm² at 2.49–3.28 Å, Ta–Al 38.1 per nm² at 2.57–3.30 Å", "structure": {"cell_A": [[-1.328, 7.555, 0.0], [-14.598, 0.0, 0.0], [0.0, 0.0, 38.4]], "symbols": "Cu Al Al Al Al Cu Cu Al Al Al Al Cu Cu Al Al Al Al Cu Cu Al Al Al Al Cu Cu Al Al Al Al Cu Cu Al Al Al Al Cu Cu Al Al Al Al Cu Cu Al Al Al Al Cu Cu Al Al Al Al Cu Cu Al Al Al Al Cu Cu Al Al Al Al Cu Cu Al Al Al Al Cu Cu Al Al Al Al Cu Cu Al Al Al Al Cu Cu Al Al Al Al Cu Ta Ta S S Ta Ta Ta Ta Ta Ta Ta Ta Ta Ta Ta Ta S S Ta Ta Ta Ta Ta Ta Ta Ta Ta Ta Ta Ta S S Ta Ta Ta Ta Ta Ta Ta Ta Ta Ta Ta Ta S S Ta Ta Ta Ta Ta Ta Ta Ta Ta Ta Ta Ta S S Ta Ta Ta Ta Ta Ta Ta Ta Ta Ta Ta Ta S S Ta Ta Ta Ta Ta Ta Ta Ta Ta Ta", "substrate_atoms": 90, "positions_from_the_learned_potential_A": [[-7.81, 7.14, 7.36], [-8.92, 3.02, 7.74], [-6.76, 5.01, 7.92], [-8.95, 0.11, 7.82], [-6.51, 1.86, 8.14], [-9.19, 5.42, 8.37], [-5.54, 3.69, 9.64], [-8.02, 7.13, 9.86], [-9.19, 1.49, 10.16], [-7.99, 4.08, 10.28], [-10.51, 6.04, 10.53], [-6.74, 1.94, 10.76], [-7.95, 0.22, 11.95], [-5.52, 3.68, 12.16], [-8.04, 5.61, 12.46], [-5.53, 0.65, 12.56], [-8.01, 2.57, 12.92], [-10.46, 6.0, 13.0], [-6.83, 4.32, 14.35], [-7.77, 0.18, 14.45], [-5.65, 2.06, 15.07], [-9.35, 4.7, 14.76], [-6.6, 6.67, 15.21], [-8.1, 2.66, 15.5], [-9.34, 0.78, 16.19], [-7.68, 4.9, 16.87], [-10.06, 6.02, 17.04], [-6.98, 2.59, 17.66], [-10.18, 3.75, 18.66], [-6.74, 0.01, 16.96], [-2.94, 7.14, 7.36], [-4.05, 3.02, 7.74], [-1.9, 5.01, 7.92], [-4.08, 0.11, 7.82], [-1.64, 1.86, 8.14], [-4.33, 5.42, 8.37], [-0.67, 3.69, 9.64], [-3.15, 7.13, 9.86], [-4.32, 1.49, 10.16], [-3.12, 4.08, 10.28], [-5.64, 6.04, 10.53], [-1.88, 1.94, 10.76], [-3.08, 0.22, 11.95], [-0.66, 3.68, 12.16], [-3.17, 5.61, 12.46], [-0.66, 0.65, 12.56], [-3.19, 2.58, 12.87], [-5.61, 6.03, 13.09], [-1.94, 4.33, 14.24], [-2.98, 0.28, 14.48], [-0.7, 2.21, 14.71], [-4.4, 4.65, 14.85], [-1.99, 6.7, 15.22], [-3.25, 2.57, 15.37], [-4.35, 0.73, 16.89], [-2.1, 4.41, 16.77], [-6.16, 6.41, 18.58], [-1.95, 1.46, 17.05], [-4.24, 6.19, 17.0], [-2.11, 6.69, 17.75], [-12.68, 7.14, 7.36], [-13.79, 3.02, 7.74], [-11.63, 5.01, 7.92], [-13.82, 0.11, 7.82], [-11.38, 1.86, 8.14], [-14.06, 5.42, 8.37], [-10.4, 3.69, 9.64], [-12.89, 7.13, 9.86], [-14.05, 1.49, 10.16], [-12.86, 4.08, 10.28], [-15.37, 6.04, 10.53], [-11.61, 1.94, 10.76], [-12.81, 0.22, 11.95], [-10.39, 3.68, 12.16], [-12.9, 5.61, 12.46], [-10.4, 0.65, 12.56], [-12.92, 2.57, 12.86], [-15.35, 6.04, 13.11], [-11.8, 4.28, 14.28], [-12.79, 0.23, 14.38], [-10.47, 2.24, 14.67], [-14.19, 4.96, 15.18], [-11.76, 6.64, 14.88], [-12.85, 2.42, 15.44], [-0.24, 1.27, 18.79], [-12.12, 4.4, 16.9], [-13.49, 0.41, 16.94], [-11.28, 1.72, 17.55], [-14.43, 3.02, 17.17], [-12.52, 6.93, 17.16], [-3.56, 7.39, 31.04], [-4.9, 5.02, 30.23], [-2.44, 2.2, 30.78], [-2.41, 5.74, 29.81], [-14.37, 3.39, 29.4], [-1.22, 0.9, 28.8], [-2.82, 3.57, 28.77], [-4.23, 6.27, 27.8], [-15.57, 5.78, 27.75], [-0.9, 2.89, 26.8], [-3.08, 1.57, 26.79], [-6.4, 5.06, 25.94], [-3.28, 4.43, 25.86], [-13.6, 2.07, 24.89], [-15.11, 4.89, 24.79], [-1.91, 2.1, 24.1], [-2.67, 6.04, 24.07], [-14.48, 3.38, 23.03], [-5.03, 4.75, 22.9], [-2.08, 4.49, 22.24], [-3.58, 7.27, 22.16], [-3.77, 2.5, 21.17], [-0.59, 1.8, 21.31], [-3.9, 5.28, 19.99], [-1.64, 6.49, 20.29], [-1.59, 3.55, 19.36], [-12.88, 3.18, 19.41], [-4.19, 3.11, 18.08], [-12.41, 2.36, 31.04], [-15.07, 7.53, 30.23], [-12.62, 4.72, 30.78], [-11.26, 0.71, 29.81], [-9.95, 5.9, 29.4], [-11.39, 3.41, 28.8], [-12.99, 6.09, 28.77], [-13.07, 1.23, 27.8], [-9.82, 0.74, 27.75], [-11.07, 5.4, 26.8], [-13.26, 4.09, 26.79], [-0.65, 0.02, 25.94], [-13.45, 6.94, 25.86], [-9.17, 4.59, 24.89], [-10.69, 7.41, 24.79], [-12.08, 4.62, 24.1], [-11.51, 1.01, 24.09], [-10.05, 5.89, 23.06], [-15.27, 7.26, 22.95], [-12.27, 7.0, 22.31], [-12.44, 2.22, 22.19], [-13.92, 4.96, 21.23], [-10.76, 4.33, 21.32], [-12.73, 0.2, 20.04], [-10.57, 1.51, 20.33], [-11.68, 6.05, 19.47], [-8.58, 5.77, 19.41], [-14.35, 5.43, 18.26], [-7.99, 4.87, 31.04], [-9.32, 2.5, 30.23], [-8.2, 7.24, 30.78], [-6.84, 3.22, 29.81], [-4.2, 0.87, 29.4], [-6.97, 5.93, 28.8], [-7.24, 1.05, 28.77], [-8.65, 3.75, 27.8], [-5.4, 3.26, 27.75], [-5.32, 0.37, 26.8], [-8.83, 6.61, 26.79], [-10.82, 2.54, 25.94], [-7.7, 1.91, 25.86], [-4.75, 7.11, 24.89], [-4.94, 2.37, 24.79], [-7.66, 7.14, 24.1], [-7.07, 3.54, 24.09], [-4.27, 0.87, 23.01], [-9.5, 2.25, 23.05], [-6.43, 2.04, 22.31], [-7.95, 4.81, 22.21], [-9.49, 7.54, 21.35], [-6.29, 6.85, 21.25], [-8.32, 2.81, 20.35], [-6.11, 4.03, 20.08], [-5.93, 1.16, 19.53], [-2.82, 0.58, 19.39], [-8.72, 0.67, 18.61]], "relaxed_positions_A": [[-7.81, 7.14, 7.36], [-8.92, 3.02, 7.74], [-6.76, 5.01, 7.92], [-8.95, 0.11, 7.82], [-6.51, 1.86, 8.14], [-9.19, 5.42, 8.37], [-5.54, 3.69, 9.64], [-8.02, 7.13, 9.86], [-9.19, 1.49, 10.16], [-7.99, 4.08, 10.28], [-10.51, 6.04, 10.53], [-6.74, 1.94, 10.76], [-7.95, 0.22, 11.95], [-5.52, 3.68, 12.16], [-8.04, 5.61, 12.46], [-5.53, 0.65, 12.56], [-8.01, 2.56, 12.91], [-10.45, 5.99, 12.99], [-6.82, 4.33, 14.32], [-7.72, 0.2, 14.47], [-5.58, 2.12, 14.9], [-9.3, 4.72, 14.77], [-6.62, 6.62, 15.26], [-8.06, 2.65, 15.48], [-9.35, 0.79, 16.19], [-7.74, 4.72, 17.02], [-10.1, 6.02, 17.05], [-6.75, 2.39, 17.47], [-10.26, 3.8, 18.7], [-6.73, -0.17, 17.07], [-2.94, 7.14, 7.36], [-4.05, 3.02, 7.74], [-1.9, 5.01, 7.92], [-4.08, 0.11, 7.82], [-1.64, 1.86, 8.14], [-4.33, 5.42, 8.37], [-0.67, 3.69, 9.64], [-3.15, 7.13, 9.86], [-4.32, 1.49, 10.16], [-3.12, 4.08, 10.28], [-5.64, 6.04, 10.53], [-1.88, 1.94, 10.76], [-3.08, 0.22, 11.95], [-0.66, 3.68, 12.16], [-3.17, 5.61, 12.46], [-0.66, 0.65, 12.56], [-3.18, 2.58, 12.89], [-5.61, 6.03, 13.08], [-1.94, 4.35, 14.25], [-3.05, 0.3, 14.5], [-0.7, 2.23, 14.73], [-4.39, 4.71, 14.88], [-2.02, 6.74, 15.22], [-3.22, 2.62, 15.43], [-4.41, 0.8, 16.92], [-2.08, 4.48, 16.81], [-6.2, 6.42, 18.6], [-1.96, 1.44, 17.07], [-4.24, 6.19, 17.06], [-2.11, 6.75, 17.78], [-12.68, 7.14, 7.36], [-13.79, 3.02, 7.74], [-11.63, 5.01, 7.92], [-13.82, 0.11, 7.82], [-11.38, 1.86, 8.14], [-14.06, 5.42, 8.37], [-10.4, 3.69, 9.64], [-12.89, 7.13, 9.86], [-14.05, 1.49, 10.16], [-12.86, 4.08, 10.28], [-15.37, 6.04, 10.53], [-11.61, 1.94, 10.76], [-12.81, 0.22, 11.95], [-10.39, 3.68, 12.16], [-12.9, 5.61, 12.46], [-10.4, 0.65, 12.56], [-12.93, 2.58, 12.85], [-15.33, 6.04, 13.13], [-11.79, 4.3, 14.29], [-12.81, 0.28, 14.39], [-10.46, 2.26, 14.66], [-14.17, 5.04, 15.22], [-11.76, 6.68, 14.84], [-12.84, 2.47, 15.45], [-0.28, 1.33, 18.86], [-12.17, 4.4, 16.94], [-13.52, 0.46, 16.97], [-11.29, 1.71, 17.6], [-14.45, 3.06, 17.18], [-12.57, 6.92, 17.06], [-3.57, 7.42, 31.11], [-4.9, 5.04, 30.3], [-2.45, 2.23, 30.85], [-2.42, 5.77, 29.88], [-14.38, 3.41, 29.47], [-1.23, 0.92, 28.87], [-2.82, 3.59, 28.84], [-4.23, 6.3, 27.87], [-15.58, 5.8, 27.82], [-0.91, 2.91, 26.87], [-3.09, 1.6, 26.86], [-6.4, 5.08, 26.01], [-3.29, 4.45, 25.93], [-13.6, 2.1, 24.96], [-15.12, 4.92, 24.86], [-1.91, 2.13, 24.17], [-2.67, 6.06, 24.15], [-14.49, 3.42, 23.09], [-5.08, 4.76, 22.94], [-2.11, 4.52, 22.33], [-3.6, 7.3, 22.23], [-3.77, 2.51, 21.23], [-0.62, 1.83, 21.35], [-3.94, 5.3, 20.09], [-1.68, 6.52, 20.35], [-1.6, 3.63, 19.44], [-12.92, 3.2, 19.44], [-4.13, 3.14, 18.17], [-12.42, 2.38, 31.11], [-15.08, 7.56, 30.3], [-12.63, 4.74, 30.85], [-11.27, 0.73, 29.88], [-9.96, 5.93, 29.47], [-11.4, 3.44, 28.87], [-13.0, 6.11, 28.84], [-13.08, 1.26, 27.87], [-9.83, 0.76, 27.82], [-11.08, 5.43, 26.87], [-13.26, 4.12, 26.86], [-0.65, 0.04, 26.01], [-13.46, 6.97, 25.93], [-9.18, 4.61, 24.96], [-10.7, 7.44, 24.86], [-12.09, 4.65, 24.17], [-11.53, 1.03, 24.15], [-10.06, 5.93, 23.11], [-15.29, 7.28, 23.0], [-12.28, 7.03, 22.35], [-12.45, 2.27, 22.24], [-13.94, 4.98, 21.29], [-10.81, 4.4, 21.35], [-12.77, 0.24, 20.15], [-10.58, 1.55, 20.36], [-11.72, 6.15, 19.49], [-8.65, 5.8, 19.47], [-14.36, 5.49, 18.31], [-7.99, 4.9, 31.11], [-9.33, 2.52, 30.3], [-8.2, 7.26, 30.85], [-6.84, 3.25, 29.88], [-4.21, 0.89, 29.47], [-6.98, 5.96, 28.87], [-7.25, 1.08, 28.84], [-8.66, 3.78, 27.87], [-5.4, 3.28, 27.82], [-5.33, 0.39, 26.87], [-8.84, 6.63, 26.86], [-10.83, 2.56, 26.01], [-7.71, 1.93, 25.93], [-4.76, 7.13, 24.96], [-4.94, 2.4, 24.86], [-7.66, 7.17, 24.17], [-7.08, 3.57, 24.16], [-4.31, 0.9, 23.08], [-9.56, 2.28, 23.06], [-6.48, 2.05, 22.37], [-7.98, 4.84, 22.25], [-9.52, 7.57, 21.39], [-6.33, 6.89, 21.3], [-8.35, 2.85, 20.38], [-6.15, 4.04, 20.11], [-5.94, 1.19, 19.59], [-2.85, 0.59, 19.44], [-8.71, 0.73, 18.6]], "largest_force_eV_per_A": 0.067}, "notes_on_the_results": {"warnings": ["The joined cell has rearranged, moving an atom of Al in CuAl₂ by 3.0 Å, and another search could end elsewhere.", "The crystals have begun to react or mix, and the values include that. These atoms have lost at least half of their shortest bonds to their own crystal, and are bonded to the other: 1 Cu of CuAl₂ (from Al to Ta)."]}, "run_times": ["structure search with the learned potential PET-MAD and D3 (174 atoms): 956 s on 16 vCPUs (AMD EPYC).", "r²SCAN+rVV10 relaxation of a slab in our DFT code, 3 runs (84 to 174 atoms): 150 to 881 s each on 16 vCPUs (Intel Xeon).", "r²SCAN+rVV10 single point of a slab in our DFT code, 3 runs (84 to 174 atoms): 116 to 317 s each on 16 vCPUs (Intel Xeon)."]}